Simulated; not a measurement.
{"series": "infrared bands: on β-Si₃N₄(0001) with 6.0 NH₂ and 6.0 NH per nm²: first HfL₄ binds at N–H and loses L as HL; then NH₃ replaces the grafted group's L with NH₂, releasing HL; and in this step NH₃ replaces the grafted group's L with NH₂, releasing HL", "what_changes": "the ligand L", "about": "These values are gathered from the members' own records, and the series may have further members that aren't given here. A pair of members is compared in the methods that have both. The methods disagree on it if two put it in opposite orders, each by more than any stated margin, and it's otherwise too close to tell if one is within that margin. Signs are counted likewise. A percentage is null where the mean size is within the margin. Agreement between methods doesn't show that they're right.", "quantities": [{"quantity": "the harmonic wavenumber of the mean N–H stretch of NH₂ on M, after the step, in cm⁻¹", "methods_and_checks": ["Plane-wave PAW DFT on slabs in VASP 6.6.1, with each method's force constants at its own minimum, for the atoms around the named group alone. In the quantity's name, M stands for an added group's central atom, A for one of the face's own atoms other than C, N, O or a chalcogen, and Hal for a halogen. A mean is over r²SCAN+rVV10's modes of that motion, by our code's assignment, whatever their phase or intensity, so neither it nor a highest mode need be where a member's band peaks. The other methods' modes are matched to those. Anharmonicity, which these values lack, lowers a stretch of H by about 4%, or more if it's hydrogen-bonded. Against 27 measured bands of groups on oxides and nitrides, mostly as powders or films, r²SCAN+rVV10's wavenumbers (with anharmonicity for stretches of H, and otherwise harmonic) are a median 1.5% off, or 27 cm⁻¹, with 11 too high. 25 are within 6%, and the worst is 9% off. Of 24 differences of 20 cm⁻¹ or more between like bands, 19 have the right sign, and their median error is 60%. 2 more measured bands couldn't be matched with a calculated one. 1 hadn't finished, and couldn't turn the verdict. That missed our marks, which were a median of 2.5%, nine in ten within 6%, four signs in five, and differences to 50%."], "members": [{"member": "Cl", "note": "Here it's the mean N–H stretch of NH₂ on Hf.", "r²SCAN+rVV10": 3499.0, "rev-vdW-DF2": 3396.0, "PBEsol": 3419.0}, {"member": "NEtMe", "note": "Here it's the mean N–H stretch of NH₂ on Hf.", "r²SCAN+rVV10": 3538.0, "rev-vdW-DF2": 3435.0, "PBEsol": 3461.0}, {"member": "NMe₂", "note": "Here it's the mean N–H stretch of NH₂ on Hf.", "r²SCAN+rVV10": 3538.0, "rev-vdW-DF2": 3435.0, "PBEsol": 3461.0}], "agreement": {"margin": 10.0, "all methods": {"on_each_member's_sign": {"agree": 3, "disagree": 0}, "on_each_pair's_order": {"agree": 2, "disagree": 0, "too_close_to_tell": 1}}, "rev-vdW-DF2 against r²SCAN+rVV10": {"on_each_member's_sign": {"agree": 3, "disagree": 0}, "on_each_pair's_order": {"agree": 2, "disagree": 0, "too_close_to_tell": 1}, "mean_difference": -103.0, "mean_absolute_difference_as_percent_of_the_mean_size": 2.9, "mean_absolute_difference_in_changes_between_members_as_percent_of_their_mean_size": 0.0}, "PBEsol against r²SCAN+rVV10": {"on_each_member's_sign": {"agree": 3, "disagree": 0}, "on_each_pair's_order": {"agree": 2, "disagree": 0, "too_close_to_tell": 1}, "mean_difference": -78.0, "mean_absolute_difference_as_percent_of_the_mean_size": 2.2, "mean_absolute_difference_in_changes_between_members_as_percent_of_their_mean_size": 7.7}}}, {"quantity": "the harmonic wavenumber of the mean scissor of NH₂ on M, after the step, in cm⁻¹", "methods_and_checks": ["Plane-wave PAW DFT on slabs in VASP 6.6.1, with each method's force constants at its own minimum, for the atoms around the named group alone. In the quantity's name, M stands for an added group's central atom, A for one of the face's own atoms other than C, N, O or a chalcogen, and Hal for a halogen. A mean is over r²SCAN+rVV10's modes of that motion, by our code's assignment, whatever their phase or intensity, so neither it nor a highest mode need be where a member's band peaks. The other methods' modes are matched to those. Anharmonicity, which these values lack, lowers a stretch of H by about 4%, or more if it's hydrogen-bonded. Against 27 measured bands of groups on oxides and nitrides, mostly as powders or films, r²SCAN+rVV10's wavenumbers (with anharmonicity for stretches of H, and otherwise harmonic) are a median 1.5% off, or 27 cm⁻¹, with 11 too high. 25 are within 6%, and the worst is 9% off. Of 24 differences of 20 cm⁻¹ or more between like bands, 19 have the right sign, and their median error is 60%. 2 more measured bands couldn't be matched with a calculated one. 1 hadn't finished, and couldn't turn the verdict. That missed our marks, which were a median of 2.5%, nine in ten within 6%, four signs in five, and differences to 50%."], "members": [{"member": "Cl", "note": "Here it's the mean scissor of NH₂ on Hf.", "r²SCAN+rVV10": 1550.0, "rev-vdW-DF2": 1506.0, "PBEsol": 1477.0}, {"member": "NEtMe", "note": "Here it's the mean scissor of NH₂ on Hf.", "r²SCAN+rVV10": 1533.0, "rev-vdW-DF2": 1492.0, "PBEsol": 1466.0}, {"member": "NMe₂", "note": "Here it's the mean scissor of NH₂ on Hf.", "r²SCAN+rVV10": 1537.0, "rev-vdW-DF2": 1494.0, "PBEsol": 1467.0}], "agreement": {"margin": 10.0, "all methods": {"on_each_member's_sign": {"agree": 3, "disagree": 0}, "on_each_pair's_order": {"agree": 1, "disagree": 0, "too_close_to_tell": 2}}, "rev-vdW-DF2 against r²SCAN+rVV10": {"on_each_member's_sign": {"agree": 3, "disagree": 0}, "on_each_pair's_order": {"agree": 2, "disagree": 0, "too_close_to_tell": 1}, "mean_difference": -42.7, "mean_absolute_difference_as_percent_of_the_mean_size": 2.8, "mean_absolute_difference_in_changes_between_members_as_percent_of_their_mean_size": 17.6}, "PBEsol against r²SCAN+rVV10": {"on_each_member's_sign": {"agree": 3, "disagree": 0}, "on_each_pair's_order": {"agree": 1, "disagree": 0, "too_close_to_tell": 2}, "mean_difference": -70.0, "mean_absolute_difference_as_percent_of_the_mean_size": 4.5, "mean_absolute_difference_in_changes_between_members_as_percent_of_their_mean_size": 35.3}}}, {"quantity": "the harmonic wavenumber of the highest heavy-atom stretch of NH₂ on M, after the step, in cm⁻¹", "methods_and_checks": ["Plane-wave PAW DFT on slabs in VASP 6.6.1, with each method's force constants at its own minimum, for the atoms around the named group alone. In the quantity's name, M stands for an added group's central atom, A for one of the face's own atoms other than C, N, O or a chalcogen, and Hal for a halogen. A mean is over r²SCAN+rVV10's modes of that motion, by our code's assignment, whatever their phase or intensity, so neither it nor a highest mode need be where a member's band peaks. The other methods' modes are matched to those. Anharmonicity, which these values lack, lowers a stretch of H by about 4%, or more if it's hydrogen-bonded. Against 27 measured bands of groups on oxides and nitrides, mostly as powders or films, r²SCAN+rVV10's wavenumbers (with anharmonicity for stretches of H, and otherwise harmonic) are a median 1.5% off, or 27 cm⁻¹, with 11 too high. 25 are within 6%, and the worst is 9% off. Of 24 differences of 20 cm⁻¹ or more between like bands, 19 have the right sign, and their median error is 60%. 2 more measured bands couldn't be matched with a calculated one. 1 hadn't finished, and couldn't turn the verdict. That missed our marks, which were a median of 2.5%, nine in ten within 6%, four signs in five, and differences to 50%."], "members": [{"member": "Cl", "note": "Here it's the highest heavy-atom stretch of NH₂ on Hf.", "r²SCAN+rVV10": 545.0, "rev-vdW-DF2": 536.0, "PBEsol": 535.0}, {"member": "NEtMe", "note": "Here it's the highest heavy-atom stretch of NH₂ on Hf.", "r²SCAN+rVV10": 594.0, "rev-vdW-DF2": 579.0, "PBEsol": 586.0}], "agreement": {"margin": 10.0, "all methods": {"on_each_member's_sign": {"agree": 2, "disagree": 0}, "on_each_pair's_order": {"agree": 1, "disagree": 0}}, "rev-vdW-DF2 against r²SCAN+rVV10": {"on_each_member's_sign": {"agree": 2, "disagree": 0}, "on_each_pair's_order": {"agree": 1, "disagree": 0}, "mean_difference": -12.0, "mean_absolute_difference_as_percent_of_the_mean_size": 2.1, "mean_absolute_difference_in_changes_between_members_as_percent_of_their_mean_size": 12.2}, "PBEsol against r²SCAN+rVV10": {"on_each_member's_sign": {"agree": 2, "disagree": 0}, "on_each_pair's_order": {"agree": 1, "disagree": 0}, "mean_difference": -9.0, "mean_absolute_difference_as_percent_of_the_mean_size": 1.6, "mean_absolute_difference_in_changes_between_members_as_percent_of_their_mean_size": 4.1}}}, {"quantity": "the harmonic wavenumber of the mean C–H stretch of CH₃ on N, after the step, in cm⁻¹", "methods_and_checks": ["Plane-wave PAW DFT on slabs in VASP 6.6.1, with each method's force constants at its own minimum, for the atoms around the named group alone. In the quantity's name, M stands for an added group's central atom, A for one of the face's own atoms other than C, N, O or a chalcogen, and Hal for a halogen. A mean is over r²SCAN+rVV10's modes of that motion, by our code's assignment, whatever their phase or intensity, so neither it nor a highest mode need be where a member's band peaks. The other methods' modes are matched to those. Anharmonicity, which these values lack, lowers a stretch of H by about 4%, or more if it's hydrogen-bonded. Against 27 measured bands of groups on oxides and nitrides, mostly as powders or films, r²SCAN+rVV10's wavenumbers (with anharmonicity for stretches of H, and otherwise harmonic) are a median 1.5% off, or 27 cm⁻¹, with 11 too high. 25 are within 6%, and the worst is 9% off. Of 24 differences of 20 cm⁻¹ or more between like bands, 19 have the right sign, and their median error is 60%. 2 more measured bands couldn't be matched with a calculated one. 1 hadn't finished, and couldn't turn the verdict. That missed our marks, which were a median of 2.5%, nine in ten within 6%, four signs in five, and differences to 50%."], "members": [{"member": "NEtMe", "r²SCAN+rVV10": 2979.0, "rev-vdW-DF2": 2894.0, "PBEsol": 2903.0}, {"member": "NMe₂", "r²SCAN+rVV10": 2973.0, "rev-vdW-DF2": 2890.0, "PBEsol": 2908.0}], "agreement": {"margin": 10.0, "all methods": {"on_each_member's_sign": {"agree": 2, "disagree": 0}, "on_each_pair's_order": {"agree": 0, "disagree": 0, "too_close_to_tell": 1}}, "rev-vdW-DF2 against r²SCAN+rVV10": {"on_each_member's_sign": {"agree": 2, "disagree": 0}, "on_each_pair's_order": {"agree": 0, "disagree": 0, "too_close_to_tell": 1}, "mean_difference": -84.0, "mean_absolute_difference_as_percent_of_the_mean_size": 2.8, "mean_absolute_difference_in_changes_between_members_as_percent_of_their_mean_size": null}, "PBEsol against r²SCAN+rVV10": {"on_each_member's_sign": {"agree": 2, "disagree": 0}, "on_each_pair's_order": {"agree": 0, "disagree": 0, "too_close_to_tell": 1}, "mean_difference": -70.5, "mean_absolute_difference_as_percent_of_the_mean_size": 2.4, "mean_absolute_difference_in_changes_between_members_as_percent_of_their_mean_size": null}}}, {"quantity": "the harmonic wavenumber of the mean umbrella of CH₃ on N, after the step, in cm⁻¹", "methods_and_checks": ["Plane-wave PAW DFT on slabs in VASP 6.6.1, with each method's force constants at its own minimum, for the atoms around the named group alone. In the quantity's name, M stands for an added group's central atom, A for one of the face's own atoms other than C, N, O or a chalcogen, and Hal for a halogen. A mean is over r²SCAN+rVV10's modes of that motion, by our code's assignment, whatever their phase or intensity, so neither it nor a highest mode need be where a member's band peaks. The other methods' modes are matched to those. Anharmonicity, which these values lack, lowers a stretch of H by about 4%, or more if it's hydrogen-bonded. Against 27 measured bands of groups on oxides and nitrides, mostly as powders or films, r²SCAN+rVV10's wavenumbers (with anharmonicity for stretches of H, and otherwise harmonic) are a median 1.5% off, or 27 cm⁻¹, with 11 too high. 25 are within 6%, and the worst is 9% off. Of 24 differences of 20 cm⁻¹ or more between like bands, 19 have the right sign, and their median error is 60%. 2 more measured bands couldn't be matched with a calculated one. 1 hadn't finished, and couldn't turn the verdict. That missed our marks, which were a median of 2.5%, nine in ten within 6%, four signs in five, and differences to 50%."], "members": [{"member": "NEtMe", "r²SCAN+rVV10": 1435.0, "rev-vdW-DF2": 1398.0, "PBEsol": 1373.0}, {"member": "NMe₂", "r²SCAN+rVV10": 1434.0, "rev-vdW-DF2": 1396.0, "PBEsol": 1373.0}], "agreement": {"margin": 10.0, "all methods": {"on_each_member's_sign": {"agree": 2, "disagree": 0}, "on_each_pair's_order": {"agree": 0, "disagree": 0, "too_close_to_tell": 1}}, "rev-vdW-DF2 against r²SCAN+rVV10": {"on_each_member's_sign": {"agree": 2, "disagree": 0}, "on_each_pair's_order": {"agree": 0, "disagree": 0, "too_close_to_tell": 1}, "mean_difference": -37.5, "mean_absolute_difference_as_percent_of_the_mean_size": 2.6, "mean_absolute_difference_in_changes_between_members_as_percent_of_their_mean_size": null}, "PBEsol against r²SCAN+rVV10": {"on_each_member's_sign": {"agree": 2, "disagree": 0}, "on_each_pair's_order": {"agree": 0, "disagree": 0, "too_close_to_tell": 1}, "mean_difference": -61.5, "mean_absolute_difference_as_percent_of_the_mean_size": 4.3, "mean_absolute_difference_in_changes_between_members_as_percent_of_their_mean_size": null}}}]}